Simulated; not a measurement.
{"formula": "C8H20N2NiO6", "space_group": "P2_1/c", "property": "Bader charges", "method": {"name": "r²SCAN+rVV10, with Bader's analysis of the density", "program": "our DFT code", "known_error": "In our tests on over 100 crystals, our DFT code's and VASP's mean charges of an element differed by 0.01 e in the median, and by about 0.3 e at most, in perchlorates, where our DFT code's match a calculation with all the electrons."}, "notes": ["Sites are numbered by element in the order of the structure's list, and are given only where an element's atoms differ by 0.05 e or more.", "A Bader charge is not an oxidation state: in a salt it's usually smaller, and in an alloy it also counts how the atoms share the space.", "Our own script averages the atoms' charges, and gives any maximum of the density on a bond between two like atoms of a non-metal or metalloid to those atoms.", "The remaining notes are on the crystal's structure and ground state.", "Without a U, the gap in r²SCAN+rVV10 of a compound with moments on an open d shell can be several times too narrow.", "r²SCAN+rVV10 can choose the wrong magnetic order, or give one to a crystal that really has none."], "caution": "The crystal's structure or ground state is in some doubt; see the notes after the results.", "structure": {"cell": {"a": 5.205, "b": 8.884, "c": 12.892, "beta": 92.17}, "sites": [["N", "4e", 0.2294, 0.1614, 0.9357], ["H", "4e", 0.044, 0.5913, 0.9016], ["H", "4e", 0.0567, 0.6627, 0.3501], ["H", "4e", 0.1618, 0.6491, 0.027], ["H", "4e", 0.1595, 0.1982, 0.8652], ["H", "4e", 0.3109, 0.109, 0.4746], ["H", "4e", 0.3542, 0.2422, 0.5753], ["H", "4e", 0.3186, 0.5365, 0.2442], ["H", "4e", 0.4125, 0.1233, 0.9253], ["H", "4e", 0.449, 0.1456, 0.7323], ["H", "4e", 0.4766, 0.5022, 0.8587], ["Ni", "2a", 0, 0, 0], ["C", "4e", 0.0407, 0.6817, 0.9593], ["C", "4e", 0.2318, 0.2114, 0.5083], ["C", "4e", 0.2851, 0.0216, 0.2088], ["C", "4e", 0.4892, 0.0261, 0.7223], ["O", "4e", 0.1275, 0.1158, 0.2431], ["O", "4e", 0.1515, 0.6842, 0.4186], ["O", "4e", 0.271, 0.535, 0.6184]], "relaxed_in": "r²SCAN+rVV10", "starting_structure": "a measured one from the Crystallography Open Database"}, "values": {"mean_charges_e": {"N": -1.15, "H": 0.18, "Ni": 1.28, "C": 0.62, "O": -1.24}, "charges_of_unlike_sites_e": {"H1": 0.03, "H2": 0.64, "H3": 0.02, "H4": 0.42, "H5": 0.0, "H6": 0.05, "H7": 0.07, "H8": 0.46, "H9": 0.05, "H10": 0.02, "C1": 0.49, "C2": 0.34, "C3": 1.7, "C4": -0.05, "O1": -1.28, "O2": -1.18, "O3": -1.27}, "mean_basin_volumes_Å3": {"N": 12.5, "H": 5.2, "Ni": 9.1, "C": 7.6, "O": 15.6}}, "ground_state": {"method": "r²SCAN+rVV10", "program": "our DFT code", "energy_above_hull_meV_per_atom": 96, "magnetic_order": "ferromagnetic", "kind_of_order_is_decided_in_this_method": false}, "notes_on_the_results": {"notes": ["The remaining notes are on the crystal's structure and ground state.", "Its volume ends 7% smaller than in the measured structure from which it began. The calculation leaves out thermal and zero-point expansion.", "The magnetic order is undecided, since the lowest states are too close to rank with confidence."]}, "run_times": {"this_property": ["Our DFT code, r²SCAN+rVV10 single point with Bader charges (74 atoms, 72 k-points, spin-polarised): 2.3 min on 16 vCPUs (Intel Xeon)."]}}